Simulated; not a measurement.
{"formula": "Tl2Cu2TiTe4", "space_group": "C222", "property": "refractive index and optical absorption", "method": {"name": "r²SCAN+rVV10 by independent particles, moved to HSE06's gap, without excitons, local fields, phonons or spin–orbit coupling", "program": "dft", "known_error": "In our tests on 54 crystals with direct gaps over 1.2 eV, it missed the refractive index measured below the gap by 3% on average, while Abbe numbers were about a quarter too high, and absorption near the edge was often only half the measured."}, "notes": ["If p, d or f levels of Tl and Te form a band edge, spin–orbit coupling mixes them, which can brighten a weak or forbidden transition, though not one that parity forbids, and can shrink the spread between polarisations.", "The onsets share the error of HSE06's gap. In our tests on 56 compounds of Tl, Pb or Bi, HSE06 without spin–orbit coupling missed the measured gap by 0.5 eV on average, and was usually too wide.", "Coordinates of k are in the reciprocal axes of the conventional cell.", "The remaining notes are on the crystal's structure and ground state.", "r²SCAN+rVV10 puts Cu's and Ag's filled d levels too high, so such a compound's gap is typically 0.6 to 1.1 eV too narrow, and can close.", "With spin–orbit coupling a gap in r²SCAN+rVV10 is usually too narrow, so it needn't be nearer the real one than the gap without."], "caution": "Some of these results are doubtful; see the notes after them.", "structure": {"cell": {"a": 5.956, "b": 14.275, "c": 5.955}, "sites": [["Tl", "4k", 0.25, 0.25, 0.2319], ["Cu", "2a", 0, 0, 0], ["Cu", "2c", 0.5, 0, 0.5], ["Ti", "2b", 0, 0.5, 0], ["Te", "8l", 0.2476, 0.1064, 0.747]], "relaxed_in": "r²SCAN+rVV10", "starting_structure": "a guess, made by putting other elements into another crystal's structure, and relaxing or resizing it with learned potentials"}, "values": {"refractive_index_at_long_wavelengths": 3.34, "electronic_permittivity": 11.2, "refractive_index_at_589_nm": 4.76, "refractive_index_at_589_nm_by_polarisation": {"along a": 4.52, "along b": 4.91, "along c": 4.85}, "birefringence_at_long_wavelengths": 0.064, "birefringence_at_589_nm": 0.387, "abbe_number": null, "onset_of_direct_absorption_at_1_per_μm_eV": 1.57, "onset_above_band_gap_eV": 0.41, "onset_of_direct_absorption_at_10_per_μm_eV": 2.01, "direct_absorption_at_589_nm_per_μm": 20, "efficiency_of_an_ideal_solar_cell_0.5_μm_thick_by_direct_absorption_percent": 21.6}, "ground_state": {"method": "r²SCAN+rVV10", "program": "dft", "energy_above_hull_meV_per_atom": 0, "magnetic_order": "none"}, "notes_on_the_results": {"notes": ["Every transition is moved up by 0.34 eV, which makes the least direct gap 1.42 eV, as in HSE06. The band gap in HSE06 is 1.16 eV, and without phonons nothing is absorbed between the two.", "The transition across r²SCAN+rVV10's least direct gap, at the zone-boundary point k = (0, 0, 0.5), is forbidden or nearly so: its Kane energy 2|p|²/m is under 0.01 eV. The first transition at that point whose mean Kane energy is 1 eV or more lies 1.61 eV higher.", "Some polarisation reaches 1 per μm at 1.51 eV, and at 1.66 eV all of them do, a spread of 0.15 eV. By axis, it is first reached at 1.62 eV along a, 1.51 eV along b and 1.66 eV along c.", "Up to 8 eV, the mean ε₂, smoothed by 0.1 eV, has peaks of 16 at 2.5 eV, 13 at 3.1 eV and 12 at 4.8 eV.", "Light of 589 nm lies above the direct gap, so the index there is the real part of a complex one, which we haven't tested and which can change fast with the wavelength. The mean index doesn't rise from 656 nm to 486, where it is 4.28 and 3.73, so it has no Abbe number.", "Sunlight (AM1.5G) offers 41.8 mA/cm² above the band gap of 1.16 eV, of which a film 500 nm thick on a mirror, with no reflection at its front, absorbs 27.3 by direct transitions. With only the radiative loss of a perfect absorber with that gap, a film's efficiency would be 21.6%.", "Spin–orbit coupling, which is left out, narrows the least direct gap by 0.07 eV, and may move the onsets by as much."]}, "run_times": {"this_property": ["HSE06 single point with band energies (9 atoms, 75 k-points, bands at 11 k-points): 75 s on 16 vCPUs (Intel Xeon).", "HSE06 single point (9 atoms, 75 k-points): 42 s on 16 vCPUs (Intel Xeon).", "r²SCAN+rVV10 single point with independent-particle optics (9 atoms, 144 k-points, 36-point k-mesh for the optics, 121 bands, k·p interpolation between the k-points): 1.7 min on 4 vCPUs (Intel Xeon).", "r²SCAN+rVV10 single point with independent-particle optics (9 atoms, 144 k-points, 1 k-point for the optics, 20 empty bands): 82 s on 4 vCPUs (Intel Xeon).", "Together these used 43 vCPU-minutes."]}}